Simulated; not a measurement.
{"formula": "CuFeSe2", "space_group": "P-42m", "property": "relaxed structure and formation energy", "method": {"name": "r²SCAN", "program": "dft", "known_error": "On compounds other than oxides and halides in our tests, it missed measured formation enthalpies by 0.06 eV per atom and volumes by 1.6% on average. Its competing phases and elements may have used any of our builds. Put on one zero, their energies agreed within 0.13 meV per atom in nine of ten, but about one magnetic run in fifty ended in another state."}, "notes": ["A learned potential took the relaxation's first steps, and DFT finished it. No distortion of lower symmetry was looked for, except any that an order of spins or orbitals brings, so the crystal may be unstable against one.", "The hull is built from a list of measured and predicted phases of these elements, in the same method. Most of those were relaxed by a learned potential and then loosely by DFT, which in a few left the potential's cell as it was.", "In our tests the cohesive energies of 22 transition metals missed by 0.4 eV per atom on average, and a compound carries its elements' errors in proportion.", "A label such as Cu1 counts that element's sites, in the structure's order.", "A real form can lie above another if it is made at high pressure or temperature. DFT can also misrank two forms, as r²SCAN puts rutile above anatase, and hcp Co above bcc.", "The relaxed crystal is itself among the listed phases, one from the Materials Project.", "Its gap is called direct or indirect in the zone of the magnetic cell, which is twice as large as the crystal's primitive cell and folds its bands.", "r²SCAN's large moments can open a gap in a chalcogenide or pnictide of Fe, Co or Ni that is really a metal, as FeSe is, though a real gap may also be over twice as wide.", "r²SCAN can choose the wrong magnetic order, or give one to a crystal that really has none."], "values": {"formation_energy_eV_per_atom": -0.364, "energy_above_hull_meV_per_atom": 25, "cohesive_energy_eV_per_atom": 3.77, "band_gap_eV": 0.45, "gap_is_direct": false, "least_direct_gap_eV": 0.68, "density_g_per_cm3": 5.53, "volume_Å3_per_atom": 20.83, "magnetic_order": "antiferromagnetic", "kind_of_order_is_decided_in_this_method": true, "net_moment_μB_per_formula_unit": 0.0, "dimensions_of_bonding": 3, "is_polar": false, "nearest_neighbours_Å": {"Fe–Se": 2.4, "Cu–Se": 2.43}, "neighbours": {"Cu1": "4 Se at 2.46 Å, 2 Cu at 2.73 Å and 4 Fe at 2.76 Å [CuSe₄ tetrahedron]", "Cu2": "4 Se at 2.43 Å and 2 Cu at 2.73 Å [CuSe₄ tetrahedron]", "Fe": "4 Se at 2.40 Å and 2 Cu at 2.76 Å [FeSe₄ tetrahedron, angles 106 to 113°]", "Se": "2 Fe at 2.40 Å and 2 Cu at 2.43 and 2.46 Å"}, "shortest_distances_of_other_pairs_Å": {"Fe–Fe": 3.91}, "lowest_mixture_of_other_formulas": [{"formula": "Cu5Fe7Se12", "space_group": "P222", "share_of_atoms": 0.75, "formation_energy_eV_per_atom": -0.394, "structure_is_from": "our own calculations"}, {"formula": "Cu3FeSe4", "space_group": "P-43m", "share_of_atoms": 0.25, "formation_energy_eV_per_atom": -0.293, "structure_is_from": "Alexandria"}], "energy_above_that_mixture_meV_per_atom": 4}, "measured": ["Measured at an unlisted temperature, in space group P-42c: a = 5.530 Å and c = 11.049 Å (Delgado et al., Materials Research Bulletin, 1992; COD 9012063). The relaxed volume is 1.4% smaller. The relaxed crystal is more symmetric than the measured one: its cell's shape differs by strains of up to 0.9%, and its atoms are displaced by up to 0.07 Å. The measured crystal has twice as many atoms in its primitive cell.", "Measured on CuFeSe2 (eskebornite, Pm-3m): density 5.35 g/cm³ (directly measured).", "Measured on CuFeSe2 (eskebornite, Pm-3m): density 5.44 g/cm³ (calculated from X-ray cell).", "Measured on FeCuSe2 (P-42c): volume 21.12 Å³/atom (diffraction)."], "structure": {"cell": {"a": 5.53, "c": 5.45}, "sites": [["Cu", "1a", 0, 0, 0], ["Cu", "1c", 0, 0, 0.5], ["Fe", "2e", 0.5, 0, 0], ["Se", "4n", 0.2599, 0.2599, 0.2549]], "relaxed_in": "r²SCAN", "before_relaxation": {"source": "a measured one from the Crystallography Open Database", "space_group": "P-42c", "cell": {"a": 5.53, "c": 11.049}, "sites": [["Cu", "2a", 0, 0, 0.25], ["Cu", "2e", 0, 0, 0], ["Fe", "4m", 0, 0.5, 0.0001], ["Se", "8n", 0.2487, 0.2597, 0.1254]]}}, "notes_on_the_results": {"notes": ["The crystal's relaxation began in space group P-42c with 16 atoms in the primitive cell, and ended within 0.03 Å of the higher symmetry of space group P-42m.", "Through its 4 Se, Cu1 shares edges with 2 Cu and 4 Fe. Through its 4 Se, Cu2 shares edges with 2 Cu, and corners with 8 Fe. Through its 4 Se, Fe shares edges with 2 Cu, and corners with 4 Cu and 4 Fe (Fe–Se–Fe 109°).", "The formation energy is relative to fcc Cu, ferromagnetic bcc Fe and trigonal Se.", "The crystal lies 25 meV per atom above another structure of this formula, one from our own calculations in space group P-42m too but with its atoms arranged differently. That structure has a formation energy of −0.389 eV per atom and 21.5 Å³ per atom, and is listed with 8 atoms in its primitive cell. On its own mesh of k-points, that structure's gap is 0.6 eV in r²SCAN (a full calculation may find another magnetic order, and a gap that differs by about 1 eV)."]}, "run_times": {"relaxation_and_ground_state": ["r²SCAN single point, 2 runs (16 atoms, spin-polarised): 2.1 min (36 k-points) and 3.4 min (128 k-points, light settings) on 4 vCPUs (Intel Xeon).", "r²SCAN single point (32 atoms, 64 k-points, spin-polarised, light settings): 55 s on 16 vCPUs (AMD EPYC).", "r²SCAN relaxation (16 atoms, 128 k-points, spin-polarised, 7 steps): 6.5 min on 16 vCPUs (Intel Xeon).", "r²SCAN single point, 3 runs (16 atoms, 128 k-points, light settings): from 54 s to 1.8 min (spin-polarised) on 4 vCPUs (Intel Xeon), summing to 4.5 min.", "r²SCAN single point, 8 runs (spin-polarised): from 17 s (16 atoms, 128 k-points, light settings) to 63 s (32 atoms, 64 k-points, light settings) on 16 vCPUs (AMD EPYC), summing to 5.4 min.", "r²SCAN relaxation, 3 runs (spin-polarised): from 27 s (16 atoms, 128 k-points, 2 steps) to 2.0 min (32 atoms, 36 k-points, 7 steps) on 16 vCPUs (AMD EPYC), summing to 3.1 min.", "r²SCAN single point with band energies, 2 runs (16 atoms, 128 k-points, spin-polarised): 31 s (bands at 8 k-points) and 77 s (bands at 98 k-points) on 16 vCPUs (AMD EPYC).", "Together these used 5.4 vCPU-hours."]}}